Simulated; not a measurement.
{"series": "Hf(cyclo[CCHCHCHCH])(Cp)* (Cp is cyclopentadienyl, C5H5), on the clean faces of conductors", "what_changes": "the face", "about": "These values are gathered from the members' own records, and the series may have further members that aren't given here. A pair of members is compared in the methods that have both. The methods disagree on it if two put it in opposite orders, each by more than any stated margin, and it's otherwise too close to tell if one is within that margin. Signs are counted likewise. A percentage is null where the mean size is within the margin. Agreement between methods doesn't show that they're right.", "quantities": [{"quantity": "the energy of Hf(solid) + 10 CH4(g) → Hf(cyclo[CCHCHCHCH])(Cp)* + 15.5 H2(g), in eV", "methods_and_checks": ["Plane-wave PAW DFT. rev-vdW-DF2 made the structures and vibrations, from starts that learned potentials proposed, and r²SCAN+rVV10, optB88-vdW and RPBE are single points on those structures. optB88-vdW is close kin to rev-vdW-DF2, so their agreement shows little, and RPBE has no dispersion, so it binds large fragments too weakly. A star marks what is adsorbed. Each fragment is alone in its cell on a clean face, where a film that grows is crowded and rough. Energies are electronic, with no zero-point energy unless they say so. Against 9 binding energies of H, O and small molecules on Ru, Rh and Ir, derived from measurements, the mean absolute error was 0.33 eV (29% of the mean size) in rev-vdW-DF2, 0.49 (43%) in r²SCAN+rVV10, 0.33 (29%) in optB88-vdW and 0.29 (25%) in RPBE. In rev-vdW-DF2, all of them were too strong. RPBE's error is mostly that of NH₃ and two alkanes, which it binds too weakly or not at all. In rev-vdW-DF2, 7 differences between them of over 0.2 eV (0.61 on average) were 25% off, and 100% had the right sign. So rev-vdW-DF2 missed our pass mark (0.2 eV and 25%, with differences under 50% off and 85% right in sign). Trends between faces are barely tested. No measured case had a halogen, a precursor or a large ligand, or was on Mo or a compound. In all 26 whole reactions that were checked against tabulated enthalpies (of metal halides, carbonyls and RuO₄), all four methods put the way from the gaseous precursor to the film too far uphill, by a mean 1.6 to 1.9 eV a molecule (47% to 57% of the mean size). Their spread doesn't show this error, and how it's shared among the steps is unknown."], "members": [{"member": "HfN(100)", "rev-vdW-DF2": 8.79, "r²SCAN+rVV10": 9.66, "optB88-vdW": 8.46, "RPBE": 11.73}, {"member": "HfSi(210)", "rev-vdW-DF2": 8.74, "r²SCAN+rVV10": 9.98, "optB88-vdW": 8.78, "RPBE": 11.89}], "agreement": {"margin": 0.05, "all methods but RPBE": {"on_each_member's_sign": {"agree": 2, "disagree": 0}, "on_each_pair's_order": {"agree": 0, "disagree": 0, "too_close_to_tell": 1}}, "all methods": {"on_each_member's_sign": {"agree": 2, "disagree": 0}, "on_each_pair's_order": {"agree": 0, "disagree": 0, "too_close_to_tell": 1}}, "r²SCAN+rVV10 against rev-vdW-DF2": {"on_each_member's_sign": {"agree": 2, "disagree": 0}, "on_each_pair's_order": {"agree": 0, "disagree": 0, "too_close_to_tell": 1}, "mean_difference": 1.06, "mean_absolute_difference_as_percent_of_the_mean_size": 12.0, "mean_absolute_difference_in_changes_between_members_as_percent_of_their_mean_size": null}, "optB88-vdW against rev-vdW-DF2": {"on_each_member's_sign": {"agree": 2, "disagree": 0}, "on_each_pair's_order": {"agree": 0, "disagree": 0, "too_close_to_tell": 1}, "mean_difference": -0.145, "mean_absolute_difference_as_percent_of_the_mean_size": 2.1, "mean_absolute_difference_in_changes_between_members_as_percent_of_their_mean_size": null}, "RPBE against rev-vdW-DF2": {"on_each_member's_sign": {"agree": 2, "disagree": 0}, "on_each_pair's_order": {"agree": 0, "disagree": 0, "too_close_to_tell": 1}, "mean_difference": 3.05, "mean_absolute_difference_as_percent_of_the_mean_size": 34.7, "mean_absolute_difference_in_changes_between_members_as_percent_of_their_mean_size": null}}}]}